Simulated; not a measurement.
{"material": "amorphous Ta₀.₇Mg₀.₃O₂.₀₅ on monolayer WSe₂", "family": "amorphous insulators on monolayer channels", "design": {"channel": "WSe2", "host": "Ta", "guest": "Mg", "share": 0.3, "nitrogen": 0}, "what": "one periodic stack of amorphous Ta₀.₇Mg₀.₃O₂.₀₅ and monolayer WSe₂, with two interfaces", "formula": "Mg12Ta28W12H8O86Se24", "method": "A stack is periodic, with one perfect trigonal prismatic sheet of 12 formula units between the two faces of a film of the insulator. The film was melted and quenched alone by the learned potential PET-MAD, with every mass set to 25 u, and four hydrogens on each face, which extra anions balance (two H₂O in an oxide). Restraints kept it within 21 Å, the anions apart, and each hydrogen on an anion near its face. That potential, with D3's dispersion, laid the sheet on the film and set the stack's height. Then r²SCAN+rVV10 relaxed its atoms for up to about eight steps at Γ, and r²SCAN at one other k-point lined up the sheet and the film's middle by the potentials at their atoms. The insulator's edges are medians over 6 cells of the glass alone, which PET-MAD quenched and r²SCAN relaxed. They are from PBE0 with 1/ε∞ of exact exchange, in one snapshot of PET-MAD's zero-point and 300 K vibrations. The sheet is cut from the 2H crystal, as r²SCAN+rVV10 relaxes that. Its edges are the free sheet's in HSE06, each moved as spin–orbit coupling moves r²SCAN's. The code is our DFT code, but for the crystal, the spin–orbit shifts and the glass's ε∞, which are VASP's.", "check_against_measurements": {"summary": "This method failed its check, against 20 barriers for holes by photoemission on MoS₂ and WS₂ of one or more layers. A change of insulator was 1.31 eV off (root mean square), where 0.5 was allowed and predicting no change gives 1.28. The values were 1.0 eV off, and the worst, one each of TiO₂ and ZnO, 2.5 eV. Three changes of channel on silica were 0.95 eV off, against 0.57. Six conduction edges by internal photoemission were from 0.4 eV too low to 1.4 eV too high. These figures are from before hydrogen was tethered to the anions in the melt. The channel's gap, which the barrier for electrons subtracts, is unchecked, as are the density, the permittivity and the bonds.", "properties": {}}, "caveats": ["The barriers rest on the dipoles of the film's faces, which the potential and the assumed amount of hydrogen set, and the standard errors leave that out. The potential feels no long-range field, and nothing keeps a film unpolarised. So a stack's barriers are for the film's middle, between faces whose own can differ by 2 eV. An insulator that is grown on a sheet may meet it quite differently, and its screening of the sheet's gap isn't included.", "A stack has a gap if r²SCAN gives it over 0.3 eV at its one k-point. The others are averaged in, and the mean is unsound if they are the majority.", "By our own rule, a cell is partly crystallised if its cations' strongest Bragg peak is over half a perfect crystal's. Glassy ones have 0.15 to 0.4 of it, and some lie between.", "The hybrid's gaps of these glasses can miss those of real films by about 2 eV either way. Silica's is 9.9 eV against a measured 8.9 (Afanas'ev and Stesmans, 2000).", "The quick quench leaves defects in some films, such as molecules of water, or silicon with under four anions."], "this_stack": {"electron_barrier_ev": 0.535, "hole_barrier_ev": 3.671, "r2scan_gap_at_one_k_point_ev": 1.934}, "mean_of_all_stacks": {"electron_barrier_ev": 0.788, "hole_barrier_ev": 3.415, "percent_with_a_gap": 100.0}, "partly_crystallised": false, "strongest_bragg_peak_of_the_cations": 0.236, "closest_pair_across_without_hydrogen": {"atoms": "Se–O", "angstrom": 3.03}, "hydrogens_on_no_anion": 0, "oxygens_with_two_or_more_hydrogens": 0, "quench_ps": 14.4, "structure_from_learned_potential": {"lattice_angstrom": [[11.424, 0.0, 0.0], [-5.712, 9.894, 0.0], [0.0, 0.0, 24.875]], "sites_fractional": [["W", 0.1488, 0.6458, 0.0664], ["Se", 0.8156, 0.3118, 0.9989], ["Se", 0.816, 0.3129, 0.1328], ["W", 0.3159, 0.9786, 0.0672], ["Se", 0.9833, 0.647, 0.9992], ["Se", 0.9817, 0.6446, 0.1331], ["W", 0.1482, 0.1464, 0.0668], ["Se", 0.8169, 0.8132, 0.9996], ["Se", 0.815, 0.812, 0.1331], ["W", 0.3148, 0.4788, 0.0662], ["Se", 0.9824, 0.1458, 0.9994], ["Se", 0.981, 0.146, 0.1334], ["W", 0.4821, 0.8126, 0.0664], ["Se", 0.1488, 0.4794, 0.9993], ["Se", 0.1481, 0.4787, 0.1332], ["W", 0.4797, 0.3104, 0.0656], ["Se", 0.1506, 0.9806, 0.0013], ["Se", 0.1486, 0.9792, 0.1339], ["W", 0.6485, 0.6465, 0.0659], ["Se", 0.3141, 0.3119, 0.9992], ["Se", 0.3148, 0.3122, 0.1328], ["W", 0.8156, 0.9795, 0.0663], ["Se", 0.4817, 0.6459, 0.9993], ["Se", 0.482, 0.6455, 0.133], ["W", 0.6493, 0.1455, 0.0662], ["Se", 0.3156, 0.8128, 0.9997], ["Se", 0.3152, 0.8116, 0.1338], ["W", 0.8171, 0.479, 0.0656], ["Se", 0.4816, 0.144, 0.9997], ["Se", 0.4824, 0.1462, 0.1329], ["W", 0.9826, 0.8122, 0.0669], ["Se", 0.6483, 0.4787, 0.9992], ["Se", 0.6478, 0.4772, 0.1308], ["W", 0.982, 0.3123, 0.0661], ["Se", 0.649, 0.9789, 0.9994], ["Se", 0.6489, 0.9794, 0.1333], ["Ta", 0.2184, 0.5951, 0.5546], ["O", 0.5845, 0.9854, 0.7695], ["Ta", 0.7451, 0.5818, 0.3827], ["Mg", 0.6711, 0.5413, 0.7603], ["O", 0.5046, 0.0908, 0.6606], ["Ta", 0.8416, 0.2992, 0.6519], ["O", 0.0871, 0.4156, 0.5565], ["O", 0.7513, 0.2367, 0.3676], ["O", 0.8663, 0.472, 0.6739], ["O", 0.106, 0.6363, 0.7411], ["O", 0.6297, 0.6109, 0.5247], ["O", 0.0586, 0.6011, 0.4125], ["O", 0.3815, 0.4127, 0.4816], ["Ta", 0.0571, 0.7347, 0.4537], ["Ta", 0.1259, 0.2408, 0.7953], ["O", 0.1695, 0.2574, 0.7208], ["O", 0.3951, 0.6141, 0.5731], ["O", 0.3959, 0.1821, 0.395], ["O", 0.6572, 0.851, 0.6079], ["O", 0.0449, 0.8678, 0.891], ["O", 0.2983, 0.5133, 0.7247], ["Ta", 0.265, 0.6545, 0.7045], ["O", 0.3927, 0.2723, 0.6846], ["Ta", 0.8201, 0.7275, 0.5316], ["Ta", 0.9276, 0.3937, 0.3909], ["O", 0.1443, 0.6971, 0.5121], ["Mg", 0.6129, 0.2877, 0.4062], ["Ta", 0.1897, 0.8593, 0.5668], ["O", 0.8663, 0.6649, 0.4629], ["O", 0.343, 0.987, 0.5188], ["Ta", 0.0039, 0.184, 0.4422], ["O", 0.0389, 0.841, 0.5212], ["Ta", 0.3673, 0.3323, 0.4125], ["Ta", 0.4707, 0.2734, 0.8163], ["O", 0.4359, 0.0884, 0.787], ["Mg", 0.1448, 0.3703, 0.3239], ["Mg", 0.5871, 0.1628, 0.7346], ["O", 0.9365, 0.1764, 0.7762], ["O", 0.2853, 0.8265, 0.3394], ["O", 0.7832, 0.9143, 0.7051], ["O", 0.9862, 0.2367, 0.3679], ["O", 0.5817, 0.3059, 0.8789], ["Ta", 0.6638, 0.2051, 0.2967], ["O", 0.3199, 0.8593, 0.7111], ["Ta", 0.4023, 0.1597, 0.6318], ["O", 0.0574, 0.0995, 0.8542], ["O", 0.9162, 0.675, 0.3494], ["Ta", 0.6454, 0.4649, 0.262], ["Ta", 0.0378, 0.2278, 0.5908], ["O", 0.9887, 0.7827, 0.6941], ["Mg", 0.094, 0.6711, 0.3273], ["Mg", 0.6664, 0.3633, 0.5444], ["Ta", 0.7677, 0.0261, 0.7574], ["Mg", 0.476, 0.8975, 0.3531], ["O", 0.976, 0.3396, 0.4543], ["O", 0.751, 0.2956, 0.592], ["O", 0.6033, 0.2277, 0.4827], ["O", 0.6433, 0.2997, 0.2358], ["O", 0.0823, 0.2482, 0.2646], ["O", 0.8921, 0.006, 0.4214], ["O", 0.6409, 0.9015, 0.3629], ["O", 0.2062, 0.8551, 0.8143], ["O", 0.4858, 0.4442, 0.8086], ["O", 0.1986, 0.5835, 0.6397], ["Mg", 0.4001, 0.5619, 0.796], ["Ta", 0.1523, 0.0055, 0.8405], ["O", 0.2813, 0.58, 0.4861], ["Ta", 0.3101, 0.3821, 0.674], ["O", 0.667, 0.3804, 0.3279], ["Ta", 0.7352, 0.9867, 0.5556], ["O", 0.1591, 0.895, 0.4157], ["O", 0.7947, 0.6044, 0.2326], ["Mg", 0.9093, 0.1038, 0.2966], ["Ta", 0.3794, 0.8946, 0.7806], ["Ta", 0.2976, 0.9959, 0.3609], ["O", 0.9589, 0.1427, 0.5207], ["O", 0.3145, 0.4026, 0.3586], ["O", 0.2149, 0.4063, 0.8235], ["O", 0.2372, 0.329, 0.6068], ["O", 0.6102, 0.3348, 0.7637], ["O", 0.0154, 0.3229, 0.6525], ["O", 0.685, 0.0134, 0.4779], ["O", 0.7988, 0.5551, 0.5701], ["O", 0.5724, 0.9999, 0.5617], ["O", 0.3329, 0.1148, 0.8789], ["O", 0.0415, 0.4715, 0.3292], ["Ta", 0.0311, 0.7479, 0.7632], ["Ta", 0.7009, 0.8743, 0.4264], ["O", 0.534, 0.7506, 0.4641], ["O", 0.2038, 0.0251, 0.3124], ["O", 0.0528, 0.9311, 0.7765], ["O", 0.7731, 0.9432, 0.8225], ["O", 0.8651, 0.789, 0.6041], ["O", 0.9341, 0.9451, 0.2878], ["O", 0.2328, 0.0064, 0.6154], ["Mg", 0.9155, 0.7644, 0.2776], ["O", 0.7547, 0.1757, 0.7094], ["O", 0.2691, 0.1877, 0.7999], ["O", 0.7907, 0.873, 0.5134], ["O", 0.6568, 0.5897, 0.3188], ["O", 0.4868, 0.2699, 0.5766], ["O", 0.0568, 0.7133, 0.6105], ["Ta", 0.4535, 0.5918, 0.5057], ["O", 0.4737, 0.4364, 0.2372], ["O", 0.4811, 0.5371, 0.6561], ["O", 0.3115, 0.7975, 0.5865], ["Ta", 0.8764, 0.6277, 0.6399], ["O", 0.4588, 0.9793, 0.421], ["O", 0.175, 0.209, 0.4372], ["O", 0.5635, 0.4375, 0.4136], ["O", 0.0769, 0.7522, 0.2596], ["Mg", 0.4809, 0.9027, 0.6286], ["O", 0.729, 0.6254, 0.682], ["O", 0.0352, 0.0838, 0.623], ["O", 0.8015, 0.4497, 0.4142], ["O", 0.5834, 0.6722, 0.7516], ["O", 0.3664, 0.7257, 0.7911], ["O", 0.4923, 0.0675, 0.3179], ["O", 0.4641, 0.7616, 0.6804], ["O", 0.7627, 0.1337, 0.2701], ["O", 0.7246, 0.7279, 0.4092], ["O", 0.8319, 0.1286, 0.6056], ["Mg", 0.9475, 0.9237, 0.6651], ["Ta", 0.5173, 0.042, 0.4899], ["Ta", 0.6076, 0.7139, 0.6801], ["O", 0.8644, 0.6344, 0.7884], ["H", 0.0309, 0.989, 0.2958], ["H", 0.1367, 0.2201, 0.2453], ["H", 0.4455, 0.5005, 0.2457], ["H", 0.1594, 0.8355, 0.2535], ["H", 0.8583, 0.9807, 0.842], ["H", 0.9757, 0.8628, 0.9147], ["H", 0.6742, 0.378, 0.8768], ["H", 0.3722, 0.0946, 0.9094]]}, "structure_after_r2scan": {"lattice_angstrom": [[11.424, 0.0, 0.0], [-5.712, 9.894, 0.0], [0.0, 0.0, 24.875]], "sites_fractional": [["W", 0.1402, 0.6149, 0.0664], ["Se", 0.807, 0.2814, 0.9991], ["Se", 0.808, 0.2812, 0.1338], ["W", 0.3077, 0.9472, 0.0673], ["Se", 0.9737, 0.615, 0.9992], ["Se", 0.9743, 0.6135, 0.134], ["W", 0.1396, 0.1149, 0.0668], ["Se", 0.8076, 0.7814, 0.9998], ["Se", 0.8069, 0.7822, 0.1339], ["W", 0.3069, 0.448, 0.0668], ["Se", 0.9736, 0.1145, 0.9991], ["Se", 0.9727, 0.1146, 0.1338], ["W", 0.4737, 0.7813, 0.0666], ["Se", 0.1406, 0.4481, 0.9994], ["Se", 0.1397, 0.4479, 0.1337], ["W", 0.471, 0.2793, 0.0665], ["Se", 0.1415, 0.9477, 0.0012], ["Se", 0.1403, 0.948, 0.1343], ["W", 0.6399, 0.6155, 0.067], ["Se", 0.3056, 0.2815, 0.9993], ["Se", 0.3054, 0.2806, 0.134], ["W", 0.8073, 0.9485, 0.0665], ["Se", 0.4735, 0.6147, 0.9995], ["Se", 0.4732, 0.6149, 0.1341], ["W", 0.6406, 0.115, 0.0666], ["Se", 0.3073, 0.7815, 0.9995], ["Se", 0.3069, 0.7802, 0.1342], ["W", 0.8082, 0.448, 0.0666], ["Se", 0.4726, 0.1133, 0.9996], ["Se", 0.4735, 0.1141, 0.134], ["W", 0.9734, 0.78, 0.0673], ["Se", 0.6398, 0.4483, 0.0004], ["Se", 0.6388, 0.4461, 0.1322], ["W", 0.9734, 0.281, 0.0663], ["Se", 0.6403, 0.9481, 0.9994], ["Se", 0.6404, 0.9484, 0.1338], ["Ta", 0.2104, 0.5656, 0.5494], ["O", 0.5948, 0.0288, 0.7817], ["Ta", 0.7578, 0.5768, 0.3783], ["Mg", 0.6735, 0.5699, 0.7667], ["O", 0.4898, 0.1433, 0.6676], ["Ta", 0.8277, 0.3073, 0.6521], ["O", 0.0491, 0.4121, 0.5534], ["O", 0.761, 0.232, 0.3685], ["O", 0.8478, 0.4745, 0.6767], ["O", 0.1263, 0.6834, 0.7301], ["O", 0.6298, 0.5914, 0.5188], ["O", 0.0678, 0.5952, 0.4214], ["O", 0.3813, 0.3879, 0.4751], ["Ta", 0.0778, 0.7355, 0.4601], ["Ta", 0.1223, 0.2772, 0.7938], ["O", 0.1612, 0.3169, 0.7202], ["O", 0.4138, 0.6347, 0.5612], ["O", 0.4184, 0.1819, 0.3889], ["O", 0.6819, 0.8431, 0.6164], ["O", 0.032, 0.9005, 0.8867], ["O", 0.3072, 0.5753, 0.7265], ["Ta", 0.2824, 0.7083, 0.6903], ["O", 0.358, 0.3086, 0.678], ["Ta", 0.8217, 0.7141, 0.5294], ["Ta", 0.9371, 0.39, 0.3906], ["O", 0.1797, 0.7064, 0.5202], ["Mg", 0.6259, 0.284, 0.4075], ["Ta", 0.193, 0.8611, 0.5776], ["O", 0.8846, 0.6661, 0.4628], ["O", 0.3389, 0.9702, 0.5267], ["Ta", 0.0278, 0.182, 0.434], ["O", 0.0439, 0.8263, 0.5266], ["Ta", 0.3801, 0.3283, 0.4038], ["Ta", 0.4633, 0.3041, 0.8213], ["O", 0.4331, 0.1188, 0.7951], ["Mg", 0.1615, 0.3783, 0.3202], ["Mg", 0.5823, 0.1925, 0.7409], ["O", 0.9256, 0.2055, 0.7752], ["O", 0.2894, 0.8207, 0.34], ["O", 0.7829, 0.9331, 0.7106], ["O", 0.0038, 0.2391, 0.3618], ["O", 0.5717, 0.3252, 0.8836], ["Ta", 0.6714, 0.1997, 0.2967], ["O", 0.3518, 0.9031, 0.72], ["Ta", 0.3789, 0.1928, 0.6325], ["O", 0.0468, 0.1264, 0.8487], ["O", 0.9271, 0.6658, 0.3444], ["Ta", 0.6526, 0.457, 0.2582], ["Ta", 0.0428, 0.2293, 0.5826], ["O", 0.9883, 0.8041, 0.6907], ["Mg", 0.1026, 0.6723, 0.3225], ["Mg", 0.6549, 0.359, 0.5448], ["Ta", 0.7653, 0.0441, 0.763], ["Mg", 0.4784, 0.889, 0.3558], ["O", 0.9783, 0.3211, 0.451], ["O", 0.7345, 0.2812, 0.5913], ["O", 0.5973, 0.2142, 0.4848], ["O", 0.6415, 0.286, 0.2354], ["O", 0.0997, 0.2593, 0.2598], ["O", 0.8858, 0.0087, 0.426], ["O", 0.6437, 0.8928, 0.363], ["O", 0.2021, 0.882, 0.815], ["O", 0.4783, 0.4734, 0.8172], ["O", 0.2256, 0.5684, 0.6346], ["Mg", 0.3989, 0.5997, 0.8008], ["Ta", 0.146, 0.0353, 0.838], ["O", 0.2611, 0.5254, 0.4843], ["Ta", 0.2889, 0.4377, 0.6688], ["O", 0.6882, 0.381, 0.3248], ["Ta", 0.7048, 0.9498, 0.557], ["O", 0.1686, 0.8897, 0.4183], ["O", 0.8021, 0.5974, 0.23], ["Mg", 0.9291, 0.1103, 0.2893], ["Ta", 0.3886, 0.9259, 0.7924], ["Ta", 0.3046, 0.9912, 0.3611], ["O", 0.0597, 0.1831, 0.5109], ["O", 0.3361, 0.4136, 0.3523], ["O", 0.2074, 0.4387, 0.8244], ["O", 0.2325, 0.3633, 0.5976], ["O", 0.6021, 0.3653, 0.7679], ["O", 0.9864, 0.3069, 0.6454], ["O", 0.6501, 0.9713, 0.4805], ["O", 0.7953, 0.5526, 0.5728], ["O", 0.5566, 0.9813, 0.5695], ["O", 0.3169, 0.1481, 0.8811], ["O", 0.0564, 0.4783, 0.3316], ["Ta", 0.0404, 0.7806, 0.7605], ["Ta", 0.7012, 0.8589, 0.4253], ["O", 0.5227, 0.7121, 0.4505], ["O", 0.2076, 0.017, 0.3136], ["O", 0.0572, 0.9601, 0.7713], ["O", 0.7834, 0.9658, 0.8262], ["O", 0.8737, 0.7914, 0.5999], ["O", 0.9452, 0.9451, 0.2836], ["O", 0.2244, 0.0176, 0.6151], ["Mg", 0.9241, 0.7618, 0.2728], ["O", 0.7234, 0.1635, 0.7005], ["O", 0.2619, 0.2202, 0.7973], ["O", 0.7772, 0.8536, 0.5117], ["O", 0.6644, 0.5817, 0.3166], ["O", 0.4752, 0.2881, 0.5755], ["O", 0.0523, 0.6977, 0.6148], ["Ta", 0.4543, 0.5705, 0.4991], ["O", 0.4767, 0.4286, 0.2403], ["O", 0.4747, 0.5653, 0.6582], ["O", 0.309, 0.8234, 0.6218], ["Ta", 0.8754, 0.6394, 0.6423], ["O", 0.4492, 0.966, 0.4251], ["O", 0.1888, 0.188, 0.4157], ["O", 0.5782, 0.4355, 0.4108], ["O", 0.0875, 0.7539, 0.2552], ["Mg", 0.4946, 0.9726, 0.647], ["O", 0.7297, 0.6473, 0.6843], ["O", 0.0402, 0.098, 0.6245], ["O", 0.8124, 0.447, 0.4147], ["O", 0.5864, 0.693, 0.7588], ["O", 0.3869, 0.7708, 0.8118], ["O", 0.5016, 0.0575, 0.3194], ["O", 0.4874, 0.8085, 0.6832], ["O", 0.7761, 0.1363, 0.2695], ["O", 0.7467, 0.7298, 0.4055], ["O", 0.8381, 0.1164, 0.5758], ["Mg", 0.9306, 0.9333, 0.6622], ["Ta", 0.5103, 0.0285, 0.4935], ["Ta", 0.6104, 0.7323, 0.6863], ["O", 0.8765, 0.6605, 0.7863], ["H", 0.042, 0.9871, 0.2916], ["H", 0.1521, 0.2456, 0.233], ["H", 0.4376, 0.4677, 0.2637], ["H", 0.1688, 0.8366, 0.2468], ["H", 0.8719, 0.0131, 0.8444], ["H", 0.96, 0.8794, 0.9119], ["H", 0.6635, 0.3981, 0.8867], ["H", 0.3567, 0.1263, 0.911]]}, "definitions": "The barrier for holes is the channel's valence edge less the insulator's, and that for electrons is the insulator's conduction edge less the channel's. By our own rule, the glass's valence edge passes over one filled level for every 20 anions, which in oxides usually puts it 0.2 to 0.7 eV under the highest, and with nitrogen can put it further. Its conduction edge passes over up to as many empty levels that are spread over fewer than ten atoms.", "run_times": ["r²SCAN and HSE06 on the channel in our DFT code, 2 runs (3 to 12 atoms): 24 to 45 s each on 16 vCPUs (AMD EPYC, Intel Xeon).", "melt, quench and vibrations of the glass with PET-MAD, 6 runs (104 atoms): 2,149 to 2,491 s each on 4 vCPUs (AMD EPYC).", "r²SCAN relaxation of the glass in our DFT code, 6 runs (104 atoms): 191 to 600 s each on 16 vCPUs (AMD EPYC, Intel Xeon).", "levels of the glass in our DFT code, once with HSE06 and twice with dielectric-dependent PBE0, 6 runs (104 atoms): 211 to 455 s each on 16 vCPUs (AMD EPYC, Intel Xeon).", "melt and quench of the film with PET-MAD, 16 runs (134 atoms): 938 to 2,247 s each on 4 vCPUs (AMD EPYC, Intel Xeon).", "relaxation of the sheet on the film with PET-MAD and D3, 16 runs (170 atoms): 313 to 1,190 s each on 4 vCPUs (AMD EPYC, Intel Xeon).", "r²SCAN+rVV10 relaxation of the stack in our DFT code, 16 runs (170 atoms): 83 to 154 s each on 16 vCPUs (AMD EPYC)."]}